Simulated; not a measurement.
{"formula": "BiCdCl", "space_group": "Cm", "property": "effective masses", "method": {"name": "r²SCAN+rVV10 without spin–orbit coupling or phonons, as the bare bands' conductivity masses, averaged over each edge's carriers at 300 K", "program": "The DFT code and BoltzTraP2 26.3.1", "known_error": "In our tests on two lead chalcogenides, of whose gaps spin–orbit coupling takes much, masses without it were about four times the measured ones or more."}, "notes": ["The layers lie in the ab plane.", "A carrier's mass is the harmonic mean over directions.", "The distance to the next band is the least at one k-point, among the states within 0.1 eV of the edge.", "Coordinates of k are in the reciprocal axes of the conventional cell.", "The remaining notes are on the crystal's structure and ground state.", "The ground state's two gaps alone don't show whether spin–orbit coupling has inverted the bands.", "Without spin–orbit coupling, the gap in r²SCAN+rVV10 of a compound of Pb, Bi or Po can be far wider than the real one, as it is in PbTe and Bi₂Te₃.", "With spin–orbit coupling a gap in r²SCAN+rVV10 is usually too narrow, unless the bands are inverted, so it needn't be nearer the real one than the gap without."], "caution": "Some of these results are doubtful; see the notes after them.", "values": {"electron_mass_mₑ": 0.21, "electron_masses_by_direction_mₑ": {"along b": 0.16, "at 13° from the normal to the bc plane": 0.21, "at 13° from c": 0.35}, "electron_mass_within_layers_mₑ": 0.18, "electron_density_of_states_mass_mₑ": 0.34, "effective_density_of_conduction_states_at_300_K_per_cm3": 5.1e+18, "conduction_bottom_at": "near k = (0.57, 0, 0.08)", "distance_to_the_next_conduction_band_eV": 1.61, "hole_mass_mₑ": 0.63, "hole_masses_by_direction_mₑ": {"at 15° from a": 0.26, "along b": 1.6, "at 15° from the normal to the ab plane": 2.8}, "hole_mass_within_layers_mₑ": 0.48, "hole_density_of_states_mass_mₑ": 2.1, "effective_density_of_valence_states_at_300_K_per_cm3": 7.6e+19, "valence_top_at": "near k = (0.83, 0, −0.25)", "distance_to_the_next_valence_band_eV": 0.41}, "structure": {"cell": {"a": 13.331, "b": 4.282, "c": 7.495, "beta": 121.96}, "sites": [["Bi", "2a", 0, 0, 0], ["Bi", "2a", 0.3236, 0, 0.7577], ["Cd", "2a", 0.0995, 0, 0.7464], ["Cd", "2a", 0.3213, 0, 0.3824], ["Cl", "2a", 0.5412, 0, 0.4742], ["Cl", "2a", 0.7702, 0, 0.1564]], "relaxed_in": "r²SCAN+rVV10", "starting_structure": "a calculated one from the Alexandria database"}, "ground_state": {"method": "r²SCAN+rVV10", "program": "dft", "energy_above_hull_meV_per_atom": 88, "magnetic_order": "none"}, "notes_on_the_results": {"notes": ["Spin–orbit coupling, which is left out, takes much of HSE06's gap, so the real masses may be far from these, and even several times lighter.", "Spin–orbit coupling may invert these bands, which would make these masses false."]}, "run_times": {"this_property": ["r²SCAN+rVV10 single point with band energies, 2 runs (6 atoms, 135 k-points): 11 s (bands at 2 k-points) and 22 s (bands at 85 k-points) on 4 vCPUs (Intel Xeon).", "r²SCAN+rVV10 single point with band energies, 4 runs (6 atoms, 135 k-points): from 11 s (bands at 320 k-points) to 30 s (bands at 277 k-points) on 16 vCPUs (Intel Xeon), summing to 80 s.", "BoltzTraP2, band interpolation and Boltzmann transport (6 atoms, 3 bands, 574 irreducible k-points): 5 s on 4 vCPUs (AMD EPYC).", "Together these used 24 vCPU-minutes."]}}